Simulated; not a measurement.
{"formula": "NiSnS", "space_group": "P2_13", "property": "optical response and colour of a metal", "method": {"name": "r²SCAN", "program": "dft", "known_error": "In our tests on 21 metals, its reflectance near 633 nm missed the measured one by 4 percentage points in the median, but by 19 to 28 in copper, TiN and AuAl₂, and in an earlier test by 38 in VN."}, "notes": ["The spectrum is that of independent particles, without local fields or spin–orbit coupling. The free electrons' damping isn't calculated, but taken as 0.1 eV. The transitions between bands are smeared by 0.1 eV, and their lifetimes, which would smooth peaks and dips, are left out.", "A reflectance is a flat surface's at normal incidence, and the colour is that of its mirror reflection in daylight. They and ε are means over polarisations. The film is free-standing and has that mean ε, and the sunlight is AM1.5G. The sphere is far smaller than the wavelength, and a value for a range is a mean over photon energy. The dip is the lowest clear local minimum from 390 to 750 nm, and its place is only rough."], "caution": "Some of these results are doubtful; see the notes after them.", "structure": {"cell": {"a": 5.884}, "sites": [["Ni", "4a", 0.022, 0.022, 0.022], ["Sn", "4a", 0.375, 0.375, 0.375], ["S", "4a", 0.6267, 0.6267, 0.6267]], "relaxed_in": "r²SCAN", "starting_structure": "a calculated one, made by putting other elements into a structure from the Materials Project or the Crystallography Open Database and relaxing it with the learned potential PET-OMat"}, "values": {"unscreened_plasma_energy_of_free_electrons_eV": null, "lowest_plasmon_eV": null, "interband_onset_eV": null, "reflectance_percent": {"450 nm": 48, "550 nm": 47, "633 nm": 49, "650 nm": 50}, "permittivity_at_633_nm": {"ε1": 7.4, "ε2": 20}, "dip_in_reflectance": {"wavelength_nm": 570, "reflectance_percent": 46}, "interband_ε2": {"0.5 eV": 9.7, "0.75 eV": 9.3, "1 eV": 19, "1.25 eV": 34, "1.5 eV": 25, "2 eV": 19, "3 eV": 17, "5 eV": 10}, "colour_CIELAB": {"L*": 74, "a*": 1, "b*": -1, "C*": 1}, "sunlight_absorbed_by_an_opaque_piece_percent": 49, "daylight_through_a_10_nm_film_percent": 24, "absorption_of_a_small_sphere_in_water_um2_per_um3": {"400 to 700 nm": 11, "700 to 1350 nm": 3.3}, "mean_interband_ε2_from_800_to_2500_nm": 20}, "ground_state": {"method": "r²SCAN", "program": "dft", "energy_above_hull_meV_per_atom": 0, "magnetic_order": "none"}, "notes_on_the_results": {"notes": ["In this method it is a semimetal, whose few free carriers depend on how the Fermi level is smeared. Their plasma energy comes out about 0.4 eV, which is too rough to count as a value, and the plasmon gets none either.", "Up to 8 eV, the mean ε₂ of the transitions between bands has a local peak of 34 at 1.2 eV. It is already over 1 at 0.3 eV, the lowest energy that is looked at, so no onset is given.", "The absorption of a small sphere of it in water has no strong, clear peak between 0.5 and 5 eV, but rises to 51 μm² per μm³ by 5 eV. The sphere's plasmon needs ε₁ near −3.5 and a small ε₂.", "The remaining notes are on the crystal's structure and ground state.", "The ground state's bands, in r²SCAN, touch or overlap only slightly, and that functional can close a real gap."]}, "run_times": {"this_property": ["r²SCAN single point with independent-particle optics (12 atoms, 432 k-points, 157 bands, k·p interpolation between the k-points): 90 s on 4 vCPUs (AMD EPYC)."]}}